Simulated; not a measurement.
{"subject": "Segregation of O to the coincidence interface of Cu(111) with Ti(0001)", "series": ["Guests at the coincidence interface of Cu(111) with Ti(0001), in which the guest changes", "O at the interfaces of Cu (fcc), in which the other material or the faces that meet changes"], "method": "Plane-wave PAW r²SCAN, at a cutoff of 540 eV, with no spin–orbit coupling, zero-point energy or entropy. The periodic cell has 120 sites and one guest for every 0.66 nm² of the interface, 8.8 Å from its images. Its size is fixed, and its second interface, whose atoms are held, is 14.7 Å away across the Cu. The learned potential PET-MAD proposed forms at the interface from 47 starts. r²SCAN relaxed 6 of those forms, mostly the likeliest to be lowest. The perfect crystal, in a cell of 108 sites, was searched likewise. The starts had the guest both on sites and in holes, and an atom that it replaces goes to the perfect crystal. A guest beside a vacancy wasn't tried, and a large one may lie lower there. Nor was it tried on the sites of the Ti or inside that, where it may lie lower. Relaxations ran to 0.015 eV/Å, looser than the program's default, on 6 k-points with a Gaussian smearing of 0.25 eV. Each energy is a single point on 35 k-points, at a smearing of 0.15 eV, with a search for lower electronic states, extrapolated to no smearing. In those the program solves a few k-points and interpolates to the rest, which isn't its default, and the search's trials take a coarser mesh. The other cells' meshes are about as dense. The other methods are such single points on r²SCAN's lowest structures, scaled to their own volume of Cu: PBEsol (510 eV, lengths × 0.9964) and RPBE (510 eV, lengths × 1.0269). Neighbours are an element's atoms up to 1.25 times as far as its nearest. A Bader charge is left out where the program warned that the basins are ill-defined. A segregation energy is a form's energy less that of the guest's lowest form in the perfect crystal, so a negative one means that the interface binds it. Whether the guest would dissolve or precipitate isn't tested.", "known_errors": "In our tests on 6 cases at interfaces, twice the area moved the lowest segregation energy by 0.04 eV on average (8% of the mean size, and at most 0.11 eV), and the change in the work of separation by 0.07 eV on average (8% of the mean size, and at most 0.18 eV). Harder searches on other potentials found a form over 0.05 eV lower, in the bulk or at the interface, in none of 20 random cases, and on the faces in 4 of 20. None of those tests had a compound wire or SiO2. ", "lab_check": "Too few measurements could be compared to pass or fail our segregation energies at interfaces. Against the only one, a loosely measured enthalpy at Al's interface with Al₂O₃, r²SCAN bound the guest too weakly, by 57% of the measured size.", "clean_interface": {"method": "r²SCAN", "surface_cells_of_wire_and_partner": [4, 3], "angle_between_their_shortest_lattice_vectors_deg": 30.0, "wire_strain_percent": 0, "partner_principal_strains_percent": [-0.6, -0.6], "wire_thickness_A": 14.7, "partner_thickness_A": 9.2, "wire_atoms_in_a_full_layer": 12, "wire_atoms_added_at_the_interface": 0, "wires_outer_layers": [{"atoms": 12, "spacing_from_the_partners_first_layer_A": 2.27}], "pairs_across_the_interface": {"Cu-Ti": {"shortest_A": 2.49, "within_3.5_A": {"pairs_per_nm2": 54.2, "mean_A": 2.88}}}, "work_of_separation_J_m2": 3.37, "work_of_parting_one_layer_within_the_wire_J_m2": 2.93, "found_by": "learned potentials' searches over translations and the number of the wire's atoms, with the lowest forms relaxed in r²SCAN. The orientation and termination were chosen, and the interface was kept sharp."}, "in_the_perfect_crystal": [{"form": "interstitial", "r²SCAN": {"nearest_site_of_the_clean_cell_A": 1.79, "guest_to_neighbours_A": {"Cu": [1.96, 1.96, 1.96, 1.96, 1.97, 1.97]}, "guest_Voronoi_volume_A3": 7.6, "largest_move_of_the_host_A": 0.18, "guest_Bader_charge_e": -1.17}}, {"form": "in place of Cu", "r²SCAN": {"site_without_the_guest": {"neighbours": "12 Cu at a mean 2.53 Å", "Voronoi_volume_A3": 11.4}, "guest_off_that_site_A": 0.98, "guest_to_neighbours_A": {"Cu": [2.0, 2.0, 2.0, 2.01]}, "guest_Voronoi_volume_A3": 10.8, "largest_move_of_the_host_A": 0.07, "guest_Bader_charge_e": -1.06, "above_the_lowest_eV": 0.28}}], "at_the_interface": [{"form": "interstitial, 1.4 Å from the plane, towards the Ti", "such_places_per_nm2": 4.52, "r²SCAN": {"nearest_site_of_the_clean_cell_A": 1.74, "guest_to_neighbours_A": {"Ti": [1.88, 1.88, 1.88, 1.94]}, "guest_Voronoi_volume_A3": 10.4, "largest_move_of_the_host_A": 0.14, "segregation_energy_eV": -4.62}}, {"form": "interstitial, 1.4 Å from the plane, towards the Ti", "such_places_per_nm2": 4.52, "r²SCAN": {"nearest_site_of_the_clean_cell_A": 1.74, "guest_to_neighbours_A": {"Ti": [1.88, 1.88, 1.88, 1.94]}, "guest_Voronoi_volume_A3": 10.4, "largest_move_of_the_host_A": 0.15, "segregation_energy_eV": -4.61}}, {"form": "interstitial, 1.4 Å from the plane, towards the Ti", "such_places_per_nm2": 4.52, "r²SCAN": {"nearest_site_of_the_clean_cell_A": 1.66, "guest_to_neighbours_A": {"Ti": [1.86, 1.86, 1.86, 1.98]}, "guest_Voronoi_volume_A3": 10.0, "largest_move_of_the_host_A": 0.2, "segregation_energy_eV": -4.31}}, {"form": "interstitial, 0.3 Å from the plane, towards the Ti", "such_places_per_nm2": 13.55, "r²SCAN": {"nearest_site_of_the_clean_cell_A": 1.64, "guest_to_neighbours_A": {"Ti": [1.92, 1.92, 1.94], "Cu": [1.98, 2.16]}, "guest_Voronoi_volume_A3": 9.2, "largest_move_of_the_host_A": 0.35, "segregation_energy_eV": -3.58}}, {"form": "off its site, on the plane, with one Cu site (the roomiest) left empty 1.6 Å away", "such_places_per_nm2": 13.55, "r²SCAN": {"site_without_the_guest": {"neighbours": "9 Cu at a mean 2.54 Å and 1 Ti at a mean 2.49 Å", "Voronoi_volume_A3": 12.5}, "guest_off_that_site_A": 1.58, "guest_to_neighbours_A": {"Ti": [1.89, 1.94, 1.94], "Cu": [1.97]}, "guest_Voronoi_volume_A3": 10.7, "largest_move_of_the_host_A": 0.36, "segregation_energy_eV": -3.53}}, {"form": "off its site, 1.3 Å from the plane, towards the Ti, with one Cu site left empty 2.4 Å away", "such_places_per_nm2": 4.52, "r²SCAN": {"site_without_the_guest": {"neighbours": "9 Cu at a mean 2.55 Å and 3 Ti at a mean 2.75 Å", "Voronoi_volume_A3": 12.3}, "guest_off_that_site_A": 2.39, "guest_to_neighbours_A": {"Ti": [1.85, 1.85, 1.85, 2.03]}, "guest_Voronoi_volume_A3": 11.3, "largest_move_of_the_host_A": 0.21, "segregation_energy_eV": -3.52}}], "lowest_form": {"segregation_energy_eV": {"r²SCAN": -4.62, "PBEsol": -4.73, "RPBE": -4.52}, "agreement": "The methods agree on the sign. In r²SCAN, PBEsol and RPBE the interface binds the guest. They span 0.21 eV, or 4% of the largest."}, "cohesion": {"method": "The cell is parted between its two materials by 13 Å of vacuum, with a dipole correction, and relaxed. The change in the work of separation is the guest's energy on the faces less that in its lowest form at the interface (Rice and Wang's measure), so a positive one strengthens it and a negative one embrittles it. This is ideal brittle parting, with no plasticity, and it matters only as far as the guest gathers there. r²SCAN relaxed 4 of the potential's forms on the faces. The two materials stay joined at the cell's second interface.", "lab_check": "This sort missed its lab check, of the sign of a guest's effect on adhesion. With the guest in the lowest form that counted on either face, r²SCAN (in some cases r²SCAN+rVV10) had the right sign in 12 of 13 cases where it lowers a measured adhesion, and in 6 of 11 where it raises one (3 of 11 before we found values on oxides' faces unsound, and stopped counting them). With the guest kept on the wire's face those were 9 of 13 and 9 of 11. Most of the measurements are loose, and a bare face can be far more reactive than a real one.", "doubts": ["Some of these results are doubtful; see the notes after them."], "with_the_guest_on_the_face_of_the_wire": {"form": "added, 1.2 Å beyond the outermost plane of the face of Cu", "r²SCAN": {"guest_to_neighbours_A": {"Cu": [1.87, 1.87, 1.87]}, "largest_move_of_the_host_A": 0.14, "guest_Bader_charge_e": -1.01, "change_in_work_function_eV": 0.29, "segregation_energy_eV": -1.86}, "change_in_work_of_separation_eV_per_guest": {"r²SCAN": 2.76, "PBEsol": 2.74, "RPBE": 2.71}, "at_this_coverage": {"r²SCAN": {"J_m2": 0.67, "percent_of_the_clean_work": 19.8}}, "agreement": "The methods agree on the sign. In r²SCAN, PBEsol and RPBE it raises the work of this parting, which isn't the easiest. They span 0.05 eV, or 2% of the largest."}, "with_the_guest_on_the_face_of_the_other_material": {"form": "added, 1.1 Å beyond the outermost plane of the face of Ti", "r²SCAN": {"guest_to_neighbours_A": {"Ti": [1.92, 1.92, 1.93]}, "largest_move_of_the_host_A": 0.11, "change_in_work_function_eV": 0.07, "segregation_energy_eV": -6.06}, "change_in_work_of_separation_eV_per_guest": {"r²SCAN": -1.44, "PBEsol": -1.57, "RPBE": -1.45}, "at_this_coverage": {"r²SCAN": {"J_m2": -0.35, "percent_of_the_clean_work": -10.3}}, "agreement": "The methods agree on the sign. In r²SCAN, PBEsol and RPBE it lowers the work of separation of the interface. They span 0.13 eV, or 8% of the largest."}, "notes_on_the_results": {"doubts": ["In r²SCAN, PBEsol and RPBE, on the faces, the cell without the guest is magnetic, and the guest can change its moments.", "The clean Cu parts more easily within itself, so this isn't where the joint would break, and its own atoms may also gain by staying on the other face."]}}, "structure": {"about": "The lowest form at the interface, relaxed in r²SCAN, in Å, from the guest outwards. The interface is normal to z.", "cell": [[7.585, 4.379, 0.0], [-7.585, 4.379, 0.0], [0.0, 0.0, 23.902]], "atoms": "O 0.00 0.00 0.00; Ti -1.84 -0.02 -0.37; Ti 0.94 -1.59 -0.37; Ti 0.91 1.60 -0.37; Ti 0.00 0.01 1.94; Cu -0.08 -1.47 -2.70; Cu -1.23 0.82 -2.69; Cu 1.34 0.68 -2.69; Ti -1.64 2.96 -0.29; Ti -1.74 -2.90 -0.29; Ti 3.39 -0.06 -0.29; Ti 2.54 1.47 1.94; Ti -0.01 -2.94 1.94; Ti -2.55 1.47 1.94; Ti 2.52 -1.48 1.98; Ti 0.02 2.92 1.98; Ti -2.54 -1.45 1.98; Cu -2.50 -1.45 -2.53; Cu 2.53 -1.43 -2.53; Cu 0.00 2.91 -2.54; Ti -4.17 -1.48 -0.32; Ti -4.22 1.50 -0.33; Cu 1.33 -3.55 -2.61; Cu -3.73 0.65 -2.62; Cu 2.43 2.94 -2.61; Ti -1.68 -0.01 4.36; Ti 0.85 -1.46 4.36; Ti 0.84 1.46 4.36; Cu 3.85 0.84 -2.58; Cu -1.28 -0.71 -4.71; Cu 1.27 -0.74 -4.71; Cu 0.03 1.48 -4.71; Ti -5.06 0.00 1.88; Ti 5.06 0.00 1.96; Ti -1.67 2.92 4.35; Ti -1.69 -2.91 4.36; Ti 3.37 -0.01 4.35; Cu 0.01 -2.93 -4.71; Cu -2.54 1.48 -4.71; Cu 2.55 1.48 -4.71; Cu 4.95 -1.45 -2.59; Cu -2.50 -2.90 -4.67; Cu 3.78 -0.70 -4.67; Cu -1.27 3.63 -4.67; Cu -3.79 -0.74 -4.69; Cu 2.55 -2.90 -4.68; Ti -4.21 -1.45 4.35; Ti -4.22 1.46 4.35; Ti 0.00 0.00 6.58; Cu 0.00 0.01 -6.76; Ti -6.77 -0.03 -0.32; Cu 6.40 0.64 -2.59; Ti 0.00 -2.92 6.58; Ti 2.53 1.46 6.58; Ti -2.53 1.46 6.58; Cu -1.26 -2.18 -6.76; Ti 2.53 -1.46 6.59; Ti -2.53 -1.46 6.59; Ti 0.00 2.92 6.59; Cu -1.26 2.20 -6.76; Cu 2.53 0.01 -6.76; Cu -2.53 0.01 -6.76; Cu 1.27 -2.19 -6.76; Cu 1.28 2.20 -6.76; Cu -6.33 -0.71 -4.68; Ti -6.74 -0.01 4.35; Cu -3.78 -2.18 -6.76; Cu 3.79 -2.17 -6.76; Cu 0.00 4.38 -6.76; Ti 5.05 0.00 6.58; Ti -5.06 0.00 6.58; Cu -5.05 0.01 -6.74; Cu 5.06 0.01 -6.74; Cu 0.00 -1.45 -8.81; Cu -1.26 0.74 -8.81; Cu 1.27 0.74 -8.81; Cu -0.01 -1.46 8.83; Cu 1.27 0.73 8.83; Cu -1.27 0.74 8.83; Cu -2.52 -1.45 -8.82; Cu 2.53 -1.45 -8.82; Cu 0.00 2.92 -8.82; Cu 2.53 -1.46 9.03; Cu -2.53 -1.46 9.03; Cu 0.00 2.92 9.03; Cu -1.26 -3.64 -8.81; Cu 1.27 -3.65 -8.81; Cu 3.80 0.74 -8.81; Cu -3.79 0.74 -8.81; Cu 1.26 -3.64 8.83; Cu 2.52 2.92 8.83; Cu -3.79 0.73 8.83; Cu 3.79 0.74 8.83; Cu -1.26 -3.65 8.83; Cu -5.05 -1.45 -8.81; Cu 5.06 -1.45 -8.81; Cu 5.05 -1.46 8.83; Cu 0.00 0.00 10.94; Cu -1.26 -0.72 -10.88; Cu 1.26 -0.72 -10.88; Cu 0.00 1.46 -10.88; Cu 0.00 -2.92 -10.86; Cu -2.53 1.47 -10.86; Cu 2.53 1.46 -10.86; Cu -2.53 0.02 10.98; Cu -1.25 -2.20 10.98; Cu 1.25 -2.20 10.98; Cu 2.53 0.02 10.98; Cu 1.28 2.18 10.98; Cu -1.28 2.18 10.99; Cu -2.53 -2.92 -10.87; Cu 3.80 -0.72 -10.87; Cu 2.53 -2.92 -10.87; Cu -3.79 -0.72 -10.87; Cu 0.00 -4.36 10.98; Cu -3.78 2.18 10.98; Cu 3.78 2.18 10.98; Cu -5.06 0.00 10.94; Cu 5.06 0.00 10.94; Cu -6.32 -0.72 -10.87; Cu 6.32 -0.72 -10.87"}, "run_times": ["relaxations with the learned potential PET-MAD, which propose the guest's sites, 4 runs (108 to 120 atoms): 77 to 163 s each on 16 vCPUs (AMD EPYC, Intel Xeon).", "r²SCAN relaxation, 12 runs (108 to 121 atoms): 102 to 1,016 s each on 8 vCPUs (AMD EPYC, Intel Xeon).", "r²SCAN single point, with a search for lower electronic states, in the DFT code, 3 runs (108 to 109 atoms): 39 to 44 s each on one H200.", "PBEsol stresses of the perfect crystal, for its lattice, in the DFT code (1 atoms): 4 s on 16 vCPUs (AMD EPYC).", "PBEsol single point, with a search for lower electronic states, in the DFT code, 2 runs (108 to 109 atoms): 24 to 27 s each on one H200.", "RPBE stresses of the perfect crystal, for its lattice, in the DFT code (1 atoms): 5 s on 16 vCPUs (AMD EPYC).", "RPBE single point, with a search for lower electronic states, in the DFT code, 2 runs (108 to 109 atoms): 30 s each on one H200.", "r²SCAN single point, with a search for lower electronic states, in the DFT code, 7 runs (120 to 121 atoms): 980 to 5,267 s each on 16 vCPUs (AMD EPYC, Intel Xeon, Intel Xeon 6975P-C).", "PBEsol single point, with a search for lower electronic states, in the DFT code, 2 runs (120 to 121 atoms): 658 to 933 s each on 16 vCPUs (Intel Xeon).", "RPBE single point, with a search for lower electronic states, in the DFT code, 2 runs (120 to 121 atoms): 665 to 676 s each on 16 vCPUs (AMD EPYC, Intel Xeon).", "r²SCAN relaxation, 6 runs (120 to 121 atoms): 688 to 1,598 s each on 16 vCPUs (AMD EPYC, Intel Xeon).", "r²SCAN single point, with a search for lower electronic states, in the DFT code, 4 runs (120 to 121 atoms): 1,264 to 5,353 s each on 32 vCPUs (AMD EPYC 9755, Intel Xeon).", "PBEsol single point, with a search for lower electronic states, in the DFT code, 4 runs (120 to 121 atoms): 48 to 91 s each on one H100.", "RPBE single point, with a search for lower electronic states, in the DFT code, 4 runs (120 to 121 atoms): 36 to 114 s each on one H100."]}